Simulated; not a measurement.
{"formula": "Pb2Ti3O8", "space_group": "C2/m", "property": "lattice thermal conductivity", "of": {"temperature_K": 600}, "method": {"name": "the phonons' Boltzmann equation with three-phonon, four-phonon and isotope scattering, and wave-like tunnelling between branches, on forces from r²SCAN+rVV10", "program": "The DFT code, phono3py 4.13 and FourPhonon 1.3, with our own scripts for the force constants", "known_error": "In our tests near 300 K, some in PBEsol, crystals that were too anharmonic for this method or had imaginary modes came out at 0.3 to 4 times the measured value."}, "notes": ["The crystal is taken as perfectly ordered, and any mixing of its elements on one kind of site, as in a solid solution, would usually lower the conductivity, and greatly if their masses differ widely.", "An element's sites are numbered in the order in which the structure lists them.", "Wavevectors q are in the reciprocal axes of the conventional cell.", "The vibrations are calculated without spin–orbit coupling, which can shift them with such heavy atoms.", "The remaining notes are on the crystal's structure and ground state.", "The gap in r²SCAN+rVV10 is typically 20 to 30% too narrow, by our tests."], "caution": "Some of these results are doubtful; see the notes after them.", "values": {"conductivity_W_per_m_K": null}, "structure": {"cell": {"a": 12.214, "b": 5.999, "c": 5.133, "beta": 109.71}, "sites": [["Pb", "4i", 0.2933, 0, 0.8368], ["Ti", "2a", 0, 0, 0], ["Ti", "4h", 0, 0.2591, 0.5], ["O", "4i", 0.0874, 0, 0.3974], ["O", "4i", 0.4022, 0, 0.5365], ["O", "8j", 0.0905, 0.2273, 0.8908]], "relaxed_in": "r²SCAN+rVV10", "starting_structure": "a calculated one, made by putting other elements into a structure from the Materials Project or the Crystallography Open Database and relaxing it with the learned potential PET-OMat"}, "ground_state": {"method": "r²SCAN+rVV10", "program": "dft", "energy_above_hull_meV_per_atom": 39, "magnetic_order": "none"}, "notes_on_the_results": {"notes": ["The conductivity isn't settled, since at 600 K the calculated widths of its phonons are on average 17.3% of their frequencies, counting none as over 100%, and we trust this perturbation theory only up to 8%. The fitted force constants give no imaginary phonon.", "Much of the heat would pass by tunnelling between modes, which this method overestimates in a crystal of weakly bound layers, chains or molecules. The solution itself came to 1.79 W/(m K), as a mean over directions. That and the figures below may be far off, and count as no values. In our tests, crystals that were too anharmonic mostly came out at 0.4 to 0.9 times their measured conductivities, but CuI at 4 times. The force constants were fitted to the forces in 108 randomly displaced supercells, with Born charges found by perturbation theory with r²SCAN.", "By direction, the solution came to 1.12 W/(m K) along a, 2.06 along b and 2.33 along c, and its principal values are 0.98, 2.06 and 2.33. The lowest lies 1° from the normal to b and c. The lowest isn't settled, since much of it is tunnelling between modes, which this method overestimates across weakly bound layers or chains.", "The heat capacity is 2.84 MJ/(m³ K). In displacements as large as classical thermal motion's, the cubic forces are 22% of the harmonic ones. The strongest bonds set that figure, which says little of a loosely held atom. Over all the modes, most of which carry little heat, the phonons' widths are on average 17.3% of their frequencies. Four-phonon collisions make 20% of the scattering of those that carry the heat.", "Half of the heat is carried by phonons below 51 cm⁻¹, and nine tenths below 284, in a spectrum that reaches 717. Half is carried by free paths of over 3.6 nm, in modes that hold 1.4% of the heat capacity. Half is carried by phonons that are faster than 2.3 km/s, and half by those that live longer than 2.1 ps. These medians follow whichever modes still carry the heat, so more scattering can raise them.", "By frequency, in steps of 50 cm⁻¹ from zero, the shares of the heat are 50, 17, 9, 6, 5, 4, 2 and 2%, with 5% above 400. By branch, counted from the lowest at each wavevector, the first 6 carry 21, 25, 17, 1, 1 and 1%, and the other 33 together 34%.", "These are the 8 modes with the largest shares of the heat on this mesh of 810 wavevectors, each with its number of equivalent wavevectors, its frequency, speed and lifetime, and their joint share: branch 2 at q = (0, 1/9, 0), ×2, 18 cm⁻¹, 2.9 km/s, 22 ps, 2.2%; branch 2 at q = (1/5, 1/9, 0), ×4, 22 cm⁻¹, 2.8 km/s, 13 ps, 2.0%; branch 3 at q = (1/5, 1/9, 0), ×4, 38 cm⁻¹, 4.5 km/s, 4.8 ps, 2.0%; branch 1 at q = (0, 1/9, 0), ×2, 12 cm⁻¹, 2.0 km/s, 39 ps, 1.9%; branch 1 at q = (1/5, 0, 0), ×2, 9 cm⁻¹, 1.9 km/s, 46 ps, 1.8%; branch 3 at q = (0, 1/9, 0), ×2, 34 cm⁻¹, 4.8 km/s, 6.0 ps, 1.6%; branch 2 at q = (1/5, 0, 0), ×2, 13 cm⁻¹, 2.5 km/s, 24 ps, 1.6%; branch 3 at q = (1/5, 0, −1/9), ×2, 41 cm⁻¹, 4.5 km/s, 5.3 ps, 1.4%. The modes nearest Γ also stand for the longer waves that the mesh misses, so their shares, and those of the lowest frequencies, depend on the mesh. The four-phonon rates are sampled at random, so the lifetime and share of a mode that is scattered mostly that way can be far off.", "It would be 12% higher without four-phonon scattering, the same with one isotope of each element, and the same by relaxation times. Tunnelling between modes gives 53% of it, or 0.96 W/(m K), which is left out of the shares of the heat above. Our own correction for the longest sound waves, which phono3py's mesh samples poorly, gives 5% of the conductivity. In grains of 100 nm, whose walls scatter every phonon, it is 1.70 W/(m K), or 95% as much. Of the heat in those grains, tunnelling aside, half is carried below 56 cm⁻¹ and nine tenths below 300, and the lowest three branches carry 58%. Tunnelling isn't calculated again for the mean values without four-phonon scattering, with one isotope of each element and in grains, but is held at 0.96 W/(m K).", "By the fitted force constants, the lowest optical mode at Γ is 79 cm⁻¹, with 79% of its kinetic energy on Pb and 19% on Ti (19% on Ti2); and the lowest mode of the waves that double the cell, at q = (1, 0, 1/2), is 35 cm⁻¹, with 66% of its kinetic energy on Pb, 23% on O (16% on O3) and 11% on Ti (11% on Ti1). Under 40 cm⁻¹ the fit can be off by tens of cm⁻¹, and can hide a weak instability.", "At 600 K its phonons are strongly damped. Heat then also shifts their frequencies, which is left out, and can change the value by a third or more.", "A separate calculation of its harmonic spectrum, by frozen waves, found no imaginary mode at its own wavevectors."]}, "run_times": {"this_property": ["Drawing of randomly displaced supercells: 3 s on 4 vCPUs (Intel Xeon).", "r²SCAN+rVV10 single point, 112 runs: from 9 s (52 atoms, 2×2×2 k-mesh) to 48 s (65 atoms, 3×3×3 k-mesh) on 16 vCPUs, summing to 30 min.", "r²SCAN DFPT permittivity and Born charges with their ground state (13 atoms, 84 k-points, further k-points of its own for the field's response): 13 s on 16 vCPUs (AMD EPYC).", "phono3py and FourPhonon, phonon Boltzmann transport with three-phonon scattering and randomly sampled four-phonon processes, after a fit of force constants to given forces (13 atoms, 810 three-phonon q-points): 8.5 min on 16 vCPUs (Intel Xeon).", "Together these used 10 vCPU-hours."]}}